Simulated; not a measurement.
{"formula": "Ti3Ni2Pd2As4", "space_group": "Pm", "property": "orbital make-up of the electronic states", "method": {"name": "r²SCAN, with Löwdin's projections of the states", "program": "our DFT code", "known_error": "In our tests on 61 crystals, our DFT code and VASP agreed within 0.05 eV on a centre and 1 point on a share nine times in ten, but another choice of orbitals often changes a share by 10 to 60% of itself, and typically moves a centre by 0.1 eV, or by 0.3 for an early metal's d and 0.7 for a metal's p."}, "notes": ["Our DFT code projects the states on free atoms' orbitals, made orthogonal by Löwdin's method, and our own script averages over energy, so counts and shares are approximate.", "A shell's centre is the mean energy of the middle 80% of its filled states, over all its element's atoms, and its marks are the means around their 10% and 90% points. Its count includes its share of the bonds, so a formally empty shell has one too.", "Energies are from the Fermi level, and states are counted down to −12 eV, or −17 for Ti 3d, As 4s and As 4p. A shell may have gaps between its marks, so its centre is a mean and needn't be a level. Weight in a distant band can pull a mark far out, and the centre too.", "Densities of states are of both spins, and are converged to about 5%, except beside narrow peaks and in dips. Those at the Fermi level are averaged over about 0.1 eV, so beside a steep edge they take in its tail.", "The rest of the states lies in shells that aren't named, such as most elements' outer s, or in no orbital, as between the atoms. Most metals' empty p shells aren't projected on, so their neighbours' counts and shares take in part of that weight."], "structure": {"cell": {"a": 6.33, "b": 3.744, "c": 7.242, "beta": 90.25}, "sites": [["Ti", "1a", 0, 0, 0], ["Ti", "1a", 0.4917, 0, 0.8739], ["Ti", "1b", 0.5672, 0.5, 0.4879], ["Ni", "1a", 0.4095, 0, 0.2352], ["Ni", "1b", 0.6498, 0.5, 0.1241], ["Pd", "1a", 0.8885, 0, 0.611], ["Pd", "1b", 0.1872, 0.5, 0.746], ["As", "1a", 0.2932, 0, 0.5404], ["As", "1a", 0.7879, 0, 0.2867], ["As", "1b", 0.2711, 0.5, 0.087], ["As", "1b", 0.7713, 0.5, 0.8196]], "relaxed_in": "r²SCAN", "starting_structure": "a calculated one from the Open Quantum Materials Database"}, "values": {"filled_shells": {"Ti 3d": {"electrons_per_atom": 2.9, "centre_eV": -2.33, "lower_mark_eV": -6.2, "upper_mark_eV": -0.6}, "Ni 3d": {"electrons_per_atom": 8.9, "centre_eV": -2.45, "lower_mark_eV": -4.3, "upper_mark_eV": -1.0}, "Pd 4d": {"electrons_per_atom": 9.2, "centre_eV": -3.82, "lower_mark_eV": -5.7, "upper_mark_eV": -1.8}, "As 4s": {"electrons_per_atom": 1.6, "centre_eV": -12.22, "lower_mark_eV": -13.1, "upper_mark_eV": -7.9}, "As 4p": {"electrons_per_atom": 3.8, "centre_eV": -4.36, "lower_mark_eV": -6.5, "upper_mark_eV": -1.3}}, "states_at_the_fermi_level_per_eV_per_atom": 0.19, "mean_states_per_eV_per_atom_in_ranges_from_the_fermi_level": {"−1.5 to 0 eV": 0.61, "−0.3 to 0 eV": 0.19, "0 to 0.3 eV": 0.54, "0 to 1.5 eV": 0.82}, "shares_at_the_fermi_level_percent": {"Ti 3d": 58, "Ni 3d": 17, "As 4p": 13, "Pd 4d": 7, "As 4s": 1, "the rest": 4}, "states_at_the_fermi_level_per_eV_per_atom_of_its_element": {"Ti 3d": 0.4, "Ni 3d": 0.18, "Pd 4d": 0.071, "As 4s": 0.004, "As 4p": 0.07}}, "ground_state": {"method": "r²SCAN", "program": "our DFT code", "energy_above_hull_meV_per_atom": 0, "magnetic_order": "none"}, "notes_on_the_results": {"notes": ["Within 1.5 eV of the Fermi level the density of states, per eV and atom and averaged over about 0.1 eV, is highest (1.15) at −0.75 eV. It stays above half of that from −1.03 to −0.53 eV. Within 1.5 eV of the Fermi level it is lowest (0.18) at −0.05 eV."]}, "run_times": {"this_property": ["Our DFT code, r²SCAN single point with density of states (11 atoms, 300 k-points, 1,782-point k-mesh for the density of states): 84 s on 16 vCPUs (AMD EPYC)."]}}